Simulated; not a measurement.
{"series": "Guests put into the same voids of amorphous MoN, in which only the guest changes", "guest": "Re", "host": "amorphous MoN", "what": "One extra Re atom, put in turn into each cell's roomiest void and the roomiest that lies 4.5 Å or more from that, and the lowest way that was found out of the place in which it comes to rest. That can be the site of a host atom, which it has pushed away. These are single hops, often uphill or with neighbours moving too, and not a path across the film.", "method": "Plane-wave PAW DFT in our DFT code, in neutral cells at the host's own lattice, with a Gaussian smearing of 0.1 eV and no vibrational terms. r²SCAN relaxed the atoms to about 0.025 eV/Å, and ran climbing-image elastic bands to 0.06, at the one k-point (¼, ¼, ¼) and without the program's default test that a top has only one unstable direction. Its energies are single points with a search for lower electronic states, on a shifted 2×2×2 mesh, with a smooth cutoff centred on 510 eV, and are extrapolated to no smearing. PBEsol and RPBE have the same structures, scaled to the host's volume in that functional, with no relaxation or search of their own, so a very low barrier can come out negative. They start from r²SCAN's state, or for a foreign guest from V to Ni afresh, with a moment on it.", "search": "The learned potential PET-MAD-S 1.6 let the guest fall, up to six times, to any lower state that it found within 2 Å or behind a barrier under 0.3 eV. It then pulled it in up to 16 directions until it rested in a well 2 Å or more away, and relaxed up to six of those paths. r²SCAN ran up to four of the lowest. From r²SCAN's start, another learned potential then made bands to up to 32 points around the guest, and r²SCAN ran up to three of the lowest. Where r²SCAN met a lower start, both searches proposed again from there, for up to six rounds in all. r²SCAN's lowest band from the last start that moves the guest 1.8 Å or more is given, with any that ends in a well preferred. In 1 of the voids a like guest's result pointed to a much lower path or site, so its path, or its whole structure with this guest in its place, was tried too, with more rounds from any lower start. ", "definitions": "The solution energy is the cell's with the guest, less the host's and that of an atom of the guest's element. Where the host relaxed to a lower state once the guest was taken out, that state is the reference (host_settled_by_eV). The barrier is the path's top over its start, and the top over the element is the sum of those two. Any settling of the glass along the path counts in its top and end. An element's reference is its crystal, relaxed in each functional: hexagonal close-packed Re. A rate is (kT/h) exp(−barrier/kT), with that prefactor assumed, for a guest that is already at the start. It ignores the hop back, and so is no rate of diffusion. Neighbours lie within 0.45 Å of the sum of the two covalent radii. Charges and volumes are Bader's, and are null where the program warned of unstable basins at or beside the guest, and for Be, whose charges proved erratic. Moments are Hirshfeld's, and in a host that is otherwise no magnet a small one on the cell alone may be an artefact. atoms_near lists those within 3.6 Å of the guest, by their x, y and z from it in Å. band is at the one k-point, and gives each image's distance of the guest from its start in Å, and its energy in eV. Of the other bands, an unfinished one was usually stopped as too high, so its top is no saddle, and one to no well ends under 0.05 eV below its top. band's_warnings are the program's own codes. estimated_change_at_a_relaxed_volume_eV comes from the pressures and the bulk modulus, and isn't included in any value.", "lab_check": "This missed its check. It rests on three loose measurements of Cu's activation energy, with a mark of 25% on average. The last probably includes the energy of solution, and our mean top over the element is 58% under it. We found no value that we could use for amorphous Ta–N, Ta–Si–N, Ti–Si–N, W–N or a carbide. In 32 scored cases in metallic glasses the same barrier was on average 53% off, and too low in all. So these single hops' barriers and rates shouldn't be taken for those of long-range diffusion. No solution energy was checked.", "known_errors": "Sites differ, so in nitrides and carbides a case's mean solution energy has a standard error of about 0.24 eV (34% of its typical size), and its mean barrier one of 0.23 eV (18%). In other hosts those are 0.16 eV (26%) and 0.18 eV (16%). A missed path leaves a barrier too high, and a missed site leaves a solution energy too high and usually its barrier too low. A settling of the glass that no run exposed counts as binding, and leaves a solution energy too low. The later rounds of the search lowered the first round's top by over 0.1 eV in 161 of 791 voids. In 5% of hops the motion across the top is chiefly the host's, so the barrier of the guest's own step may differ. In 15 cases, a search twice as hard from another seed moved 90 solution energies by a mean of 0.24 eV (31% of their mean size): 22 down and 14 up by over 0.1 eV, and at worst by 2.0. It moved 88 barriers by a mean of 0.29 eV (22% of their mean size): 22 down and 24 up by over 0.1 eV, and at worst by 2.5. It moved those 15 cases' mean barriers by a mean of 0.16 eV (12% of their mean size). Going from the one k-point to the mesh moved 1309 barriers of voids and vacancies by a mean of 0.05 eV (5% of their mean size), and a 3×3×3 mesh then moved 16 voids' barriers by a mean of 0.02 eV (1% of their mean size). VASP's r²SCAN, on the same structures, differed from 23 barriers by a mean of 0.005 eV (0.5% of their mean size). The test of a top's order left 13 voids' barriers unchanged, 12 of them in metallic glasses. Three more, in trial cells of nitrides, gave no comparison, as the repeat found a lower start. No larger cell was tried.", "the_host": {"cells": "3 periodic cells with no surface, chosen from four or five for a low energy and no strong Bragg peak, though so small a cell can be partly ordered or demixed. Learned potentials quenched them from the melt (NEP89, under 1 GPa, at about 400 K/ps; PET-MAD-S 1.6 at about 200 K/ps), with springs to keep hot anions from pairing. The learned PET-MAD-S 1.6 annealed each briefly and kept whichever of 430 or more local disturbances, swaps of unlike atoms among them, lowered it, and r²SCAN relaxed it to about zero stress. Such a glass can still settle further, and a deposited film can be more porous, less pure or crystalline.", "atoms_in_a_cell": {"Mo": 56, "N": 56}, "in_r²SCAN_without_spin": {"density_g_cm3": 7.95, "one_cell's_rough_bulk_modulus_GPa": 240, "states_at_the_Fermi_level_per_eV_and_atom": 0.39, "mean_Bader_charges_e": {"Mo": 1.4, "N": -1.4}}}, "over_the_voids": {"solution_energy_eV": {"count": 6, "mean": {"r²SCAN": 1.07, "PBEsol": 0.72, "RPBE": 1.22}, "r²SCAN's_range": [-0.06, 1.64], "r²SCAN's_standard_error": 0.25, "methods'_agreement_beyond_0.05_eV": {"on_each_member's_sign": {"agree": 5, "disagree": 1}, "on_each_pair's_order": {"agree": 12, "disagree": 2, "too_close_to_tell": 1}}}, "barrier_eV": {"count": 6, "mean": {"r²SCAN": 1.17, "PBEsol": 1.07, "RPBE": 1.08}, "r²SCAN's_range": [0.85, 1.73], "r²SCAN's_standard_error": 0.13, "methods'_agreement_beyond_0.05_eV": {"on_each_member's_sign": {"agree": 6, "disagree": 0}, "on_each_pair's_order": {"agree": 9, "disagree": 5, "too_close_to_tell": 1}}}, "top_over_the_element_eV": {"count": 6, "mean": {"r²SCAN": 2.24, "PBEsol": 1.79, "RPBE": 2.3}, "r²SCAN's_range": [1.07, 2.92], "r²SCAN's_standard_error": 0.29, "methods'_agreement_beyond_0.05_eV": {"on_each_member's_sign": {"agree": 6, "disagree": 0}, "on_each_pair's_order": {"agree": 13, "disagree": 2}}}}, "voids": [{"cell": 1, "solution_energy_eV": {"r²SCAN": 1.35, "PBEsol": 0.91, "RPBE": 1.62}, "barrier_eV": {"r²SCAN": 1.13, "PBEsol": 0.71, "RPBE": 1.01}, "top_over_the_element_eV": {"r²SCAN": 2.48, "PBEsol": 1.62, "RPBE": 2.63}, "end_over_start_eV": {"r²SCAN": 0.82, "PBEsol": 0.5, "RPBE": 0.82}, "log10_of_the_hop's_rate_per_s": {"100 °C": {"r²SCAN": -2.4, "PBEsol": 3.3, "RPBE": -0.8, "spread": 5.7}, "400 °C": {"r²SCAN": 4.7, "PBEsol": 7.8, "RPBE": 5.6, "spread": 3.1}}, "in_r²SCAN": {"start's_distance_from_the_void_Å": 1.2, "at_the_start": {"neighbours": {"Mo": {"count": 10, "shortest_Å": 2.46, "mean_Å": 3.02}, "N": {"count": 2, "shortest_Å": 2.06, "mean_Å": 2.31}}, "charge_e": 0.01, "volume_Å³": 18.5, "moment_μB": 0.0, "atoms_near": "N -1.08 0.00 1.75; Mo 1.40 -2.01 -0.21; Mo -1.74 -1.26 -1.24; N 1.57 1.00 1.77; Mo 1.76 2.09 0.08; Mo -0.70 -1.98 1.80; N 0.05 2.87 0.88; N -2.82 0.48 -0.94; Mo -2.97 -0.15 0.93; Mo -0.29 1.16 -2.96; Mo 2.20 0.57 -2.41; N 2.26 -1.36 -2.02; Mo 2.39 -0.79 2.21; Mo 0.44 -1.58 -2.93; N -1.37 -0.55 -3.09; N 0.29 -3.34 0.75; Mo 0.22 0.55 3.38; N 1.33 2.44 -2.07; N -1.56 2.45 -1.93; N 3.38 0.97 -0.52; Mo -0.14 3.43 -1.02"}, "host_atoms_displaced_over_1_Å_at_the_start": {"N": 3}, "rise_in_the_cell's_pressure_on_insertion_GPa": -0.11, "estimated_change_at_a_relaxed_volume_eV": {"solution_energy": 0.0, "barrier": 0.0}, "at_the_top": {"neighbours": {"Mo": {"count": 8, "shortest_Å": 2.57, "mean_Å": 2.92}, "N": {"count": 3, "shortest_Å": 2.05, "mean_Å": 2.2}}, "charge_e": 0.29, "volume_Å³": 18.6, "moment_μB": 0.0, "atoms_near": "N 1.32 -0.07 -1.57; N -0.22 -1.59 1.33; N 2.22 -0.30 1.07; Mo 1.50 -2.08 0.22; Mo -0.55 -0.28 -2.50; Mo -2.52 0.01 -0.61; Mo -1.61 -0.67 2.34; Mo 1.36 1.85 -1.94; Mo -0.60 -2.84 -1.25; Mo 1.58 0.48 2.82; N 0.64 2.17 2.36; Mo 0.68 3.15 0.63; N -2.09 -1.70 -1.88; N 2.44 2.22 -0.12; N -2.32 0.77 -2.51; N -2.21 1.23 2.52"}, "moving_most_across_the_top": "N, 2.1 Å from the guest", "at_the_end": {"neighbours": {"Mo": {"count": 8, "shortest_Å": 2.56, "mean_Å": 2.9}, "N": {"count": 3, "shortest_Å": 2.07, "mean_Å": 2.12}}, "charge_e": 0.38, "volume_Å³": 17.4, "moment_μB": 0.0, "cell's_moment_μB": 0.4}, "jump_Å": 1.91, "neighbours_left_behind": 5, "other_atoms_that_moved_over_1_Å": ["Mo 1.9"], "band": [[0.0, 0.0], [0.2, 0.22], [0.6, 0.54], [1.0, 0.89], [1.2, 0.93], [1.2, 1.2], [1.3, 1.01], [1.4, 0.89], [1.6], [1.8, 1.22], [1.9, 1.01]], "other_bands'_tops_eV": ["2.07", "2.80", "2.02 (unfinished)", "2.25 (unfinished)", "3.18 (unfinished)", "4.23 (unfinished)"], "moved_with_spin": false, "rise_in_the_cell's_pressure_from_start_to_top_GPa": -0.35}}, {"cell": 1, "solution_energy_eV": {"r²SCAN": 0.85, "PBEsol": 0.5, "RPBE": 1.02}, "barrier_eV": {"r²SCAN": 0.85, "PBEsol": 0.98}, "top_over_the_element_eV": {"r²SCAN": 1.7, "PBEsol": 1.48, "RPBE": 1.84}, "end_over_start_eV": {"r²SCAN": 0.69, "PBEsol": 1.05, "RPBE": 1.06}, "log10_of_the_hop's_rate_per_s": {"100 °C": {"r²SCAN": 1.5, "PBEsol": -0.4, "RPBE": 1.8, "spread": 2.2}, "400 °C": {"r²SCAN": 6.8, "PBEsol": 5.8, "RPBE": 7.0, "spread": 1.2}}, "in_r²SCAN": {"start's_distance_from_the_void_Å": 1.7, "at_the_start": {"neighbours": {"Mo": {"count": 6, "shortest_Å": 2.62, "mean_Å": 2.77}, "N": {"count": 4, "shortest_Å": 1.99, "mean_Å": 2.09}}, "charge_e": 0.89, "volume_Å³": 15.6, "moment_μB": 0.0}, "host_atoms_displaced_over_1_Å_at_the_start": {}, "rise_in_the_cell's_pressure_on_insertion_GPa": 1.02, "estimated_change_at_a_relaxed_volume_eV": {"solution_energy": -0.02, "barrier": -0.05}, "at_the_top": {"neighbours": {"Mo": {"count": 6, "shortest_Å": 2.57, "mean_Å": 2.76}, "N": {"count": 4, "shortest_Å": 1.96, "mean_Å": 2.16}}, "charge_e": 0.81, "volume_Å³": 15.7, "moment_μB": 0.0, "atoms_near": "N -1.79 -0.66 -0.43; N 0.97 -1.73 0.04; N 1.86 0.93 0.28; Mo 1.09 1.65 -1.64; N -0.24 2.57 -0.26; Mo 1.49 -0.95 1.92; Mo -1.09 -0.73 -2.37; Mo 0.83 2.34 1.39; Mo 1.68 -1.33 -1.94; Mo -2.51 -0.48 1.38; N 1.01 0.93 2.86; N -0.04 -2.36 -2.17; N 0.18 -2.33 2.37"}, "moving_most_across_the_top": "the guest", "at_the_end": {"neighbours": {"Mo": {"count": 7, "shortest_Å": 2.61, "mean_Å": 2.78}, "N": {"count": 3, "shortest_Å": 1.91, "mean_Å": 2.05}}, "charge_e": 0.51, "volume_Å³": 17.3, "moment_μB": 0.0}, "jump_Å": 2.07, "neighbours_left_behind": 5, "other_atoms_that_moved_over_1_Å": [], "band": [[0.0, 0.0], [0.2, 0.51], [0.6, 0.56], [1.2, 0.68], [1.6, 0.75], [2.1, 0.25], [2.1, 0.53]], "band's_warnings": ["neb_end_point"], "other_bands'_tops_eV": ["0.75", "0.75", "1.84 (unfinished)", "1.92 (unfinished)"], "moved_with_spin": false, "rise_in_the_cell's_pressure_from_start_to_top_GPa": 0.88}}, {"cell": 2, "solution_energy_eV": {"r²SCAN": 1.19, "PBEsol": 0.64, "RPBE": 1.29}, "barrier_eV": {"r²SCAN": 1.73, "PBEsol": 1.79, "RPBE": 1.59}, "top_over_the_element_eV": {"r²SCAN": 2.92, "PBEsol": 2.43, "RPBE": 2.88}, "end_over_start_eV": {"r²SCAN": 1.19, "PBEsol": 1.24, "RPBE": 0.84}, "log10_of_the_hop's_rate_per_s": {"100 °C": {"r²SCAN": -10.5, "PBEsol": -11.3, "RPBE": -8.6, "spread": 2.7}, "400 °C": {"r²SCAN": 0.2, "PBEsol": -0.2, "RPBE": 1.2, "spread": 1.4}}, "in_r²SCAN": {"start's_distance_from_the_void_Å": 0.3, "at_the_start": {"neighbours": {"Mo": {"count": 8, "shortest_Å": 2.73, "mean_Å": 2.89}, "N": {"count": 5, "shortest_Å": 1.98, "mean_Å": 2.09}}, "charge_e": 1.22, "volume_Å³": 12.3, "moment_μB": 0.0, "cell's_moment_μB": 0.4}, "host_atoms_displaced_over_1_Å_at_the_start": {}, "rise_in_the_cell's_pressure_on_insertion_GPa": 1.12, "estimated_change_at_a_relaxed_volume_eV": {"solution_energy": -0.02, "barrier": -0.04}, "at_the_top": {"neighbours": {"Mo": {"count": 9, "shortest_Å": 2.54, "mean_Å": 3.0}, "N": {"count": 4, "shortest_Å": 1.98, "mean_Å": 2.07}}, "charge_e": 1.07, "volume_Å³": 14.0, "moment_μB": 0.0, "cell's_moment_μB": 0.4, "atoms_near": "N 0.43 -1.70 0.91; N -0.55 1.60 1.14; N -1.33 0.45 -1.58; N 1.55 0.84 -1.22; Mo -2.40 0.79 0.25; Mo 0.96 2.43 -0.18; Mo -1.71 -1.84 1.19; Mo 2.15 -1.82 -0.29; Mo 1.76 1.25 2.11; Mo 0.28 0.72 -2.96; N 2.84 -0.32 1.24; N -2.97 -1.14 -0.18; Mo -1.32 0.64 2.87; N 0.97 -2.62 -1.66; N 0.63 0.11 3.22; Mo 1.75 -1.52 2.52; Mo -1.47 2.56 -1.79"}, "moving_most_across_the_top": "the guest", "at_the_end": {"neighbours": {"Mo": {"count": 7, "shortest_Å": 2.53, "mean_Å": 2.72}, "N": {"count": 3, "shortest_Å": 1.88, "mean_Å": 1.93}}, "charge_e": 0.87, "volume_Å³": 13.6, "moment_μB": 0.0}, "jump_Å": 2.17, "neighbours_left_behind": 8, "other_atoms_that_moved_over_1_Å": [], "band": [[0.0, 0.0], [0.5, 0.34], [0.9, 0.94], [0.7, 0.12], [0.7, 0.72], [0.9, 1.21], [1.1, 1.24], [1.6, 1.22], [1.9], [2.3, 1.51], [2.2, 1.14]], "band_ended_unconverged_with_forces_eV_Å": {"at_its_top": 0.053, "largest": 0.13}, "other_bands'_tops_eV": ["1.54", "1.54", "2.15", "1.91 (unfinished)", "2.15 (unfinished)"], "moved_with_spin": false, "rise_in_the_cell's_pressure_from_start_to_top_GPa": 0.82}}, {"cell": 2, "doubts": ["Some of these results are doubtful; see the notes after them."], "solution_energy_eV": {"r²SCAN": -0.06, "PBEsol": -0.33, "RPBE": 0.27}, "barrier_eV": {"r²SCAN": 1.13, "PBEsol": 0.85, "RPBE": 0.89}, "top_over_the_element_eV": {"r²SCAN": 1.07, "PBEsol": 0.52, "RPBE": 1.15}, "end_over_start_eV": {"r²SCAN": 0.26, "PBEsol": 0.32, "RPBE": 0.02}, "log10_of_the_hop's_rate_per_s": {"100 °C": {"r²SCAN": -2.4, "PBEsol": 1.4, "RPBE": 0.9, "spread": 3.8}, "400 °C": {"r²SCAN": 4.7, "PBEsol": 6.8, "RPBE": 6.5, "spread": 2.1}}, "host_settled_by_eV": {"r²SCAN": 1.14}, "in_r²SCAN": {"start's_distance_from_the_void_Å": 2.5, "at_the_start": {"neighbours": {"Mo": {"count": 8, "shortest_Å": 2.47, "mean_Å": 2.93}, "N": {"count": 4, "shortest_Å": 1.95, "mean_Å": 2.04}}, "charge_e": 1.04, "volume_Å³": 14.1, "moment_μB": 0.0, "atoms_near": "N 1.20 -0.96 -1.20; N -0.70 1.63 -0.92; N 0.13 1.04 1.74; N -0.28 -1.42 1.63; Mo -1.85 -1.63 0.15; Mo 1.46 -0.53 2.32; Mo -1.29 2.34 0.87; Mo 2.83 -0.08 -0.16; Mo 1.13 2.51 -0.96; Mo -0.38 -1.70 -2.58; Mo -1.39 -0.05 2.86; N -2.23 -1.67 -1.77; Mo 1.89 0.41 -2.72; N 2.79 1.89 0.16; Mo 1.95 2.25 2.00"}, "host_atoms_displaced_over_1_Å_at_the_start": {"Mo": 4, "N": 4}, "rise_in_the_cell's_pressure_on_insertion_GPa": 1.13, "estimated_change_at_a_relaxed_volume_eV": {"solution_energy": 0.05, "barrier": -0.03}, "at_the_top": {"neighbours": {"Mo": {"count": 7, "shortest_Å": 2.78, "mean_Å": 3.11}, "N": {"count": 4, "shortest_Å": 1.97, "mean_Å": 2.05}}, "charge_e": 1.33, "volume_Å³": 14.1, "moment_μB": 0.0, "atoms_near": "N -0.68 -0.71 -1.70; N 1.10 -0.32 1.63; N -1.67 -0.80 0.89; N 0.62 2.01 -0.57; N 2.47 0.08 -1.20; Mo -2.41 1.15 0.78; Mo 0.35 -2.80 -0.76; Mo 1.09 -0.60 -2.67; Mo -0.03 1.08 2.82; N -1.97 2.19 -0.89; Mo 1.14 -2.32 1.82; N 1.78 2.05 1.92; N 2.43 -2.48 0.12; Mo 0.57 3.26 1.03; Mo -2.27 0.74 -2.53; N -0.54 -3.30 1.09; N -1.25 2.54 2.15"}, "moving_most_across_the_top": "the guest", "at_the_end": {"neighbours": {"Mo": {"count": 6, "shortest_Å": 2.67, "mean_Å": 2.86}, "N": {"count": 3, "shortest_Å": 1.92, "mean_Å": 1.93}}, "charge_e": 1.02, "volume_Å³": 15.8, "moment_μB": 0.0}, "jump_Å": 2.6, "neighbours_left_behind": 9, "other_atoms_that_moved_over_1_Å": ["Mo 2.4", "Mo 1.4"], "band": [[0.0, 0.0], [0.2, 0.62], [0.2, 0.67], [0.2, 0.91], [0.5, 0.48], [0.8, 0.48], [0.9, 0.31], [1.3, 0.5], [1.7], [2.3], [2.6, 0.19]], "other_bands'_tops_eV": ["2.10", "2.21", "2.94", "2.74 (unfinished)", "3.00 (unfinished)"], "moved_with_spin": false, "rise_in_the_cell's_pressure_from_start_to_top_GPa": -0.8}, "notes_on_the_results": {"doubts": ["The host settled by 1.1 eV around this guest, so its cell is no longer quite the one that other guests met."]}}, {"cell": 3, "solution_energy_eV": {"r²SCAN": 1.64, "PBEsol": 1.51, "RPBE": 1.55}, "barrier_eV": {"r²SCAN": 1.22, "PBEsol": 1.19, "RPBE": 1.37}, "top_over_the_element_eV": {"r²SCAN": 2.86, "PBEsol": 2.7, "RPBE": 2.93}, "end_over_start_eV": {"r²SCAN": 1.0, "PBEsol": 0.77, "RPBE": 1.01}, "log10_of_the_hop's_rate_per_s": {"100 °C": {"r²SCAN": -3.6, "PBEsol": -3.2, "RPBE": -5.7, "spread": 2.5}, "400 °C": {"r²SCAN": 4.0, "PBEsol": 4.2, "RPBE": 2.9, "spread": 1.3}}, "in_r²SCAN": {"start's_distance_from_the_void_Å": 1.8, "at_the_start": {"neighbours": {"Mo": {"count": 8, "shortest_Å": 2.64, "mean_Å": 2.96}, "N": {"count": 4, "shortest_Å": 1.96, "mean_Å": 2.03}}, "charge_e": 1.06, "volume_Å³": 13.7, "moment_μB": 0.0, "atoms_near": "N -1.29 1.24 -0.80; N -1.17 -1.62 0.07; N 0.25 -0.35 -2.03; N 1.89 -0.86 0.29; Mo 1.37 -0.35 2.24; Mo 1.66 1.09 -1.87; Mo -2.68 -0.20 -0.60; Mo -1.83 -0.44 2.08; Mo -1.66 2.33 0.80; N 1.71 2.50 -0.32; Mo 3.05 0.95 0.39; Mo 1.19 2.56 1.69; Mo -0.37 -2.86 1.62; N -0.22 -0.66 3.50; Mo 3.04 -1.19 -1.50"}, "host_atoms_displaced_over_1_Å_at_the_start": {"Mo": 2, "N": 1}, "rise_in_the_cell's_pressure_on_insertion_GPa": 2.25, "estimated_change_at_a_relaxed_volume_eV": {"solution_energy": -0.1, "barrier": 0.03}, "at_the_top": {"neighbours": {"Mo": {"count": 9, "shortest_Å": 2.68, "mean_Å": 3.01}, "N": {"count": 4, "shortest_Å": 1.95, "mean_Å": 1.98}}, "charge_e": 1.34, "volume_Å³": 13.1, "moment_μB": 0.0, "atoms_near": "N -1.73 -0.28 0.85; N -0.31 0.77 -1.78; N 1.67 0.84 0.65; N 1.23 -1.36 -0.88; Mo 1.00 2.22 -1.13; N -1.35 2.34 -0.01; Mo -0.81 -1.48 2.34; Mo -2.32 -1.68 -0.50; Mo 0.96 0.96 2.61; N -1.09 -1.78 -2.24; Mo 0.59 -0.76 -2.91; Mo 2.41 -0.85 1.69; Mo 0.06 -3.00 -1.00; Mo 2.84 -0.06 -1.42; Mo -3.00 1.15 -0.06; N -0.82 -3.03 0.83; N 1.86 -2.60 1.59"}, "moving_most_across_the_top": "the guest", "at_the_end": {"neighbours": {"Mo": {"count": 8, "shortest_Å": 2.56, "mean_Å": 2.97}, "N": {"count": 5, "shortest_Å": 1.94, "mean_Å": 2.09}}, "charge_e": 1.33, "volume_Å³": 12.9, "moment_μB": 0.0}, "jump_Å": 2.09, "neighbours_left_behind": 6, "other_atoms_that_moved_over_1_Å": [], "band": [[0.0, 0.0], [0.1, -0.01], [0.1, 0.1], [0.6, 0.72], [0.8, 0.73], [1.1, 0.89], [1.2, 1.17], [1.5, 1.29], [1.9, 1.0], [2.0, 1.12], [2.1, 1.11]], "band_ended_unconverged_with_forces_eV_Å": {"at_its_top": 0.005, "largest": 0.149}, "other_bands'_tops_eV": ["1.29", "2.07 (unfinished)", "2.27 (unfinished)", "2.74 (unfinished)"], "moved_with_spin": false, "rise_in_the_cell's_pressure_from_start_to_top_GPa": -0.47}}, {"cell": 3, "solution_energy_eV": {"r²SCAN": 1.47, "PBEsol": 1.12, "RPBE": 1.55}, "barrier_eV": {"r²SCAN": 0.94, "PBEsol": 0.88, "RPBE": 0.81}, "top_over_the_element_eV": {"r²SCAN": 2.41, "PBEsol": 1.99, "RPBE": 2.35}, "end_over_start_eV": {"r²SCAN": 0.46, "PBEsol": 0.25, "RPBE": 0.25}, "log10_of_the_hop's_rate_per_s": {"100 °C": {"r²SCAN": 0.2, "PBEsol": 1.0, "RPBE": 2.0, "spread": 1.8}, "400 °C": {"r²SCAN": 6.1, "PBEsol": 6.6, "RPBE": 7.1, "spread": 1.0}}, "in_r²SCAN": {"start's_distance_from_the_void_Å": 0.5, "at_the_start": {"neighbours": {"Mo": {"count": 9, "shortest_Å": 2.57, "mean_Å": 2.96}, "N": {"count": 5, "shortest_Å": 2.04, "mean_Å": 2.23}}, "charge_e": 0.91, "volume_Å³": 13.4, "moment_μB": 0.0}, "host_atoms_displaced_over_1_Å_at_the_start": {"Mo": 1}, "rise_in_the_cell's_pressure_on_insertion_GPa": 1.43, "estimated_change_at_a_relaxed_volume_eV": {"solution_energy": -0.04, "barrier": -0.01}, "at_the_top": {"neighbours": {"Mo": {"count": 8, "shortest_Å": 2.54, "mean_Å": 3.0}, "N": {"count": 3, "shortest_Å": 1.97, "mean_Å": 2.0}}, "charge_e": 0.89, "volume_Å³": 14.5, "moment_μB": 0.0, "atoms_near": "N -0.17 -1.94 -0.27; N 0.01 0.48 -1.94; N 1.60 1.14 0.53; Mo 1.69 -0.64 1.79; Mo -1.74 -1.00 1.80; N -1.35 1.19 2.01; Mo -0.43 2.39 -1.44; Mo 0.45 2.01 1.95; Mo 1.83 -1.91 -1.13; N -2.46 1.43 -1.07; N 0.06 -1.51 2.82; Mo -3.12 -0.61 -0.90; N 0.11 3.32 0.36; N -1.70 -1.48 -2.64; Mo -1.90 2.82 0.73; Mo 0.14 -3.25 1.25; N 3.08 -0.36 -1.62; Mo -1.83 0.61 -2.96"}, "moving_most_across_the_top": "N, 2.0 Å from the guest", "at_the_end": {"neighbours": {"Mo": {"count": 7, "shortest_Å": 2.58, "mean_Å": 2.93}, "N": {"count": 4, "shortest_Å": 1.92, "mean_Å": 1.95}}, "volume_Å³": 13.4, "moment_μB": 0.0, "cell's_moment_μB": 0.5}, "jump_Å": 2.9, "neighbours_left_behind": 10, "other_atoms_that_moved_over_1_Å": ["N 1.2", "N 1.1"], "band": [[0.0, 0.0], [0.6], [0.8, 0.68], [0.8, 0.22], [1.3, 0.15], [1.5, 0.0], [1.8, -0.26], [1.8, 0.28], [2.3, 0.68], [2.8, 0.34], [3.1, -0.18], [3.0, 0.05], [2.9, 0.27]], "band's_warnings": ["neb_end_point"], "other_bands'_tops_eV": ["0.99", "1.08", "1.14 (unfinished)", "3.41 (unfinished)"], "moved_with_spin": false, "rise_in_the_cell's_pressure_from_start_to_top_GPa": 0.13}}], "run_times": ["a search for paths on the learned potential PET-MAD-S 1.6 (113 atoms): 7,236 s on 16 vCPUs (AMD EPYC).", "r²SCAN relaxations and elastic bands in our DFT code, for a guest in a void, 23 runs (113 atoms): 52 to 242 s each on one H100.", "searches for saddles and their ends with a learned potential, and not DFT, 10 runs (113 atoms): 75 to 183 s each on one shared H100.", "a search for paths on the learned potential PET-MAD-S 1.6, 6 runs (113 atoms): 2,583 to 3,401 s each on 4 vCPUs (AMD EPYC, AMD EPYC 9755).", "searches for lower electronic states, and single points in r²SCAN, PBEsol and RPBE, in our DFT code, 8 runs (112 to 113 atoms): 33 to 136 s each on one H100.", "r²SCAN relaxation of an element's crystal in our DFT code (2 atoms): 13 s on 8 vCPUs (AMD EPYC).", "PBEsol relaxation of an element's crystal in our DFT code (2 atoms): 9 s on 8 vCPUs (AMD EPYC).", "RPBE relaxation of an element's crystal in our DFT code (2 atoms): 10 s on 8 vCPUs (AMD EPYC).", "searches for lower electronic states, and single points in r²SCAN, PBEsol and RPBE, in our DFT code, 2 runs (112 atoms): 28 to 36 s each on one H200."]}